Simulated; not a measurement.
{"formula": "Rb2HgTe", "space_group": "Fm-3m", "property": "refractive index and optical absorption", "method": {"name": "r²SCAN with spin–orbit coupling, by independent particles, with the shift that would give HSE06's gap without the coupling, and without excitons, local fields or phonons", "program": "dft", "known_error": "In our tests it missed 15 measured gaps of compounds of Tl, Pb or Bi by 0.4 eV on average, mostly too low, and eight refractive indices were 4% too high."}, "notes": ["Each transition is smeared by 0.1 eV, which limits how well an onset is placed.", "The onsets share the error of HSE06's gap. In our tests on 150 semiconductors to which it gave 1 to 4 eV, HSE06 missed the measured gap by 0.3 eV on average, and was up to about 1 eV too narrow in ionic ones.", "The remaining notes are on the crystal's structure and ground state.", "The gap in r²SCAN+rVV10 is typically 20 to 30% too narrow, by our tests.", "With spin–orbit coupling a gap in r²SCAN+rVV10 is usually too narrow, so it needn't be nearer the real one than the gap without."], "caution": "Some of these results are doubtful; see the notes after them.", "structure": {"cell": {"a": 8.505}, "sites": [["Rb", "8c", 0.25, 0.25, 0.25], ["Hg", "4a", 0, 0, 0], ["Te", "4b", 0.5, 0.5, 0.5]], "relaxed_in": "r²SCAN+rVV10", "starting_structure": "a calculated one from the Alexandria database"}, "values": {"refractive_index_at_long_wavelengths": 2.46, "electronic_permittivity": 6.07, "refractive_index_at_589_nm": 3.15, "abbe_number": null, "onset_of_direct_absorption_at_1_per_μm_eV": 2.22, "onset_above_band_gap_eV": 0.0, "onset_of_direct_absorption_at_10_per_μm_eV": 2.39, "direct_absorption_at_589_nm_per_μm": 0, "efficiency_of_an_ideal_solar_cell_0.5_μm_thick_by_direct_absorption_percent": 18.0}, "ground_state": {"method": "r²SCAN+rVV10", "program": "dft", "energy_above_hull_meV_per_atom": 6, "magnetic_order": "none"}, "notes_on_the_results": {"notes": ["Every transition is moved up by 0.24 eV, which without the coupling would make the least direct gap 2.63 eV, as in HSE06. The coupling narrows r²SCAN's least direct gap by 0.41 eV, to 1.98 eV, which the shift makes 2.22 eV. The band gap is taken as 2.22 eV too, since the change in r²SCAN's would leave the one in HSE06 at 2.25 eV, above that direct gap.", "Up to 9 eV, the mean ε₂, smoothed by 0.1 eV, has peaks of 11 at 2.7 eV, 9.6 at 3.3 eV, 4.0 at 6.1 eV and 5.3 at 7.3 eV.", "The index rises by 1.0359 from 656 to 486 nm, for an Abbe number of 2.1, which doesn't count, since the crystal absorbs at or near those wavelengths.", "Sunlight (AM1.5G) offers 10.2 mA/cm² above the band gap of 2.22 eV, of which a film 500 nm thick on a mirror, with no reflection at its front, absorbs 10.2. With only the radiative loss of a perfect absorber with that gap, a film's efficiency would be 18.0%.", "Without the coupling, by the same functional and shift, absorption would reach 1 per μm at 2.66 eV, which is 0.03 eV above its band gap of 2.63 eV; the index at 589 nm would be 2.82; a film's efficiency would be 9.6%."]}, "run_times": {"this_property": ["r²SCAN single point, 2 runs (4 atoms): 5 s (4×4×4 k-mesh) and 6 s (6×6×6 k-mesh) on 4 vCPUs (Intel Xeon).", "r²SCAN single point with band energies, 3 runs (4 atoms, 4×4×4 k-mesh): from 5 s (bands at 25 k-points) to 8 s (bands at 32 k-points) on 4 vCPUs (Intel Xeon), summing to 19 s.", "HSE06 single point with band energies (4 atoms, 4×4×4 k-mesh, bands at 4 k-points): 7 s on 16 vCPUs (Intel Xeon).", "r²SCAN+SOC single point with band energies (4 atoms, 4×4×4 k-mesh, with a search for the band edges over many further k-points): 8 s on 16 vCPUs (Intel Xeon).", "r²SCAN+SOC single point with independent-particle optics (4 atoms, 5×5×5 k-mesh, 30×30×30 k-mesh for the optics, 108 bands): 3.0 min on 16 vCPUs (Intel Xeon).", "r²SCAN single point with independent-particle optics (4 atoms, 5×5×5 k-mesh, 30×30×30 k-mesh for the optics, 54 bands): 31 s on 16 vCPUs (Intel Xeon).", "r²SCAN single point with independent-particle optics (4 atoms, 5×5×5 k-mesh, 54 bands, k·p interpolation between the k-points): 13 s on 4 vCPUs (Intel Xeon).", "Together these used 63 vCPU-minutes."]}}